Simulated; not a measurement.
{"formula": "C4H12AlLi", "space_group": "P2_1/c", "property": "spin–orbit splittings at the band edges", "method": {"name": "r²SCAN with spin–orbit coupling", "program": "dft", "known_error": "In our tests on 11 semiconductors with no atom heavier than tellurium, r²SCAN's split-off energies were typically 5% under the measured ones (in Carrier and Wei, arXiv:cond-mat/0403409), while its gaps are usually too narrow, and its spin splittings have had only one test against measurement (Sakano et al., arXiv:1205.3005)."}, "notes": ["The bands, and so the gap, were made self-consistent with spin–orbit coupling, with no atom moved.", "The crystal has an inversion, which with time reversal keeps every level twofold, so no band's spins are split.", "The remaining notes are on the crystal's structure and ground state.", "The gap in r²SCAN+rVV10 is typically 20 to 30% too narrow, by our tests."], "structure": {"cell": {"a": 6.199, "b": 11.378, "c": 10.473, "beta": 117.81}, "sites": [["Li", "4e", 0.1671, 0.0651, 0.2731], ["Al", "4e", 0.2046, 0.6929, 0.254], ["C", "4e", 0.0949, 0.1558, 0.4363], ["C", "4e", 0.1968, 0.6337, 0.7849], ["C", "4e", 0.201, 0.6027, 0.4203], ["C", "4e", 0.5048, 0.6429, 0.241], ["H", "4e", 0.0306, 0.6096, 0.791], ["H", "4e", 0.0482, 0.6082, 0.4458], ["H", "4e", 0.0421, 0.1931, 0.5142], ["H", "4e", 0.1424, 0.0642, 0.4724], ["H", "4e", 0.1976, 0.5926, 0.6903], ["H", "4e", 0.2498, 0.5096, 0.4248], ["H", "4e", 0.2648, 0.2015, 0.4584], ["H", "4e", 0.3578, 0.6052, 0.8831], ["H", "4e", 0.3528, 0.6434, 0.5144], ["H", "4e", 0.388, 0.0859, 0.1663], ["H", "4e", 0.4479, 0.5934, 0.1404], ["H", "4e", 0.6148, 0.7189, 0.2428]], "relaxed_in": "r²SCAN+rVV10", "starting_structure": "a measured one from the Crystallography Open Database"}, "values": {"r²SCAN_gap_without_the_coupling_eV": 5.01, "r²SCAN_gap_with_the_coupling_eV": 5.01, "valence_top_at": "Γ", "conduction_bottom_at": "Γ", "valence_spin_splitting_meV": 0, "valence_spin_splitting_coefficient_α_eV_Å": 0, "conduction_spin_splitting_meV": 0, "conduction_spin_splitting_coefficient_α_eV_Å": 0}, "ground_state": {"method": "r²SCAN+rVV10", "program": "dft", "energy_above_hull_meV_per_atom": 45, "magnetic_order": "none"}, "notes_on_the_results": {"notes": ["Without the coupling, neither edge is a threefold level that lies clear of the other bands, so no split-off energy is given.", "The remaining notes are on the crystal's structure and ground state.", "Its volume ends 7% smaller than in the measured structure from which it began. The calculation leaves out thermal and zero-point expansion."]}, "run_times": {"this_property": ["r²SCAN single point, 2 runs (72 atoms): 8 s (20 k-points) and 17 s (60 k-points) on 16 vCPUs (AMD EPYC).", "r²SCAN single point with band energies, 2 runs (72 atoms, 20 k-points): 8 s (bands at 5 k-points) and 18 s (bands at 63 k-points) on 16 vCPUs (AMD EPYC).", "r²SCAN+SOC single point with band energies (72 atoms, 20 k-points, with a search for the band edges over many further k-points): 21 s on 16 vCPUs (AMD EPYC).", "Together these used 19 vCPU-minutes."]}}